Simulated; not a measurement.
{"material": "amorphous As₁₁Ge₁₁Se₆₂Te₁₆", "family": "infrared chalcogenide glasses", "design": {"base": "Se", "second": "Te", "second_percent": 16, "third": "Ge", "third_percent": 11, "fourth": "As", "fourth_percent": 11}, "nominal_atomic_percent": {"As": 11.0, "Ge": 11.0, "Se": 62.0, "Te": 16.0}, "method": "A learned potential (a NEP) cooled 6 melts of about 100 atoms (starting temperature 1200 K) at 0.7 K/ps, under 0.3 GPa, and another, PET-MAD, annealed them. r²SCAN+rVV10 then relaxed each glass's atoms and volume at 0 K. The melts were cooled under a load, which was chosen to bring six trial glasses near their measured densities. So fast a quench leaves more disorder than a real glass has, and the composition may really crystallise or unmix. VASP then calculated the cells in r²SCAN+rVV10 at one k-point, without spin. A cell counts as relaxed if no force is over 0.15 eV/Å. A learned potential proposes how the ions follow a strain or a field, and directions in which it slides are pinned. That can leave one cell's modulus a fifth too high. The moduli are Voigt's averages, an upper bound. Neighbours are counted within 0.4 Å of the sum of their covalent radii but not across four-membered rings, and their means are over the atoms. The mean bond length averages each kind of bond's median. The formation energy is from the elements' crystals and molecules, whose runs had their own cutoff and k-meshes, with no correction. The electrons' responses are plain r²SCAN's. The spectrum is of independent electrons on a finer mesh, with the empty bands raised by HSE06's shift. Tauc's line is fitted where α is 100,000 to 400,000 per cm. The index is at 1550 nm, from that spectrum alone. The index leaves out the defects' absorption, below the Tauc gap or under 0.25 eV in r²SCAN. A nearly gapless cell's index can be a fifth from the others'.", "check_against_measurements": {"summary": "Against measurements on chalcogenide films and glasses, this method's mean error, and its root-mean-square error in a change, were: density 3% low and 4% (32 cases, and 1 with no value); Young's modulus 14% low and 20% (32 cases); index 7% high and 11% (18 cases); dielectric constant κ 4% high and 24% (8 cases, and 2 with no value); Tauc gap 22% low and 29% (27 cases). Over amorphous materials of all sorts, they were 1% high and 2% for 50 bond lengths, and 1% high and 13% for 53 coordination numbers. Between like materials the Tauc gap did no better than predicting no change. There were too few cases to judge dielectric constant κ. No formation energy or thermal conductivity was compared.", "properties": {"density": {"bar": "met", "least_change_taken_as_resolved": "10%"}, "Young's modulus": {"bar": "missed, with an error in a change of 20%, against a bar of 13% and 44% for predicting no change", "least_change_taken_as_resolved": "22%"}, "refractive index": {"bar": "missed, with an error in a change of 11%, against a bar of 3.5% and 22% for predicting no change", "least_change_taken_as_resolved": "13%"}, "mean bond length": {"bar": "missed, with an error in a change of 2.7% among films, against a bar of 2% and 22% for predicting no change", "least_change_taken_as_resolved": "4%"}, "mean coordination number": {"bar": "missed, with an error in a change of 13% (15% among films), against a bar of 10% and 69% for predicting no change", "least_change_taken_as_resolved": "17%"}}, "failed": {"Tauc gap, between like materials": "an error in a change of 29%, against a bar of 9% and 24% for predicting no change"}}, "remarks": ["Tauc's line is fitted to the cells' mean r²SCAN spectrum of independent electrons, raised by that much, where α is 100,000 to 400,000 cm⁻¹."], "density_g_per_cm3": {"mean": 4.562, "standard_error": 0.02, "cells": 6}, "youngs_modulus_gpa": {"mean": 15.138, "standard_error": 0.788, "cells": 6}, "refractive_index": {"mean": 2.881, "standard_error": 0.011, "cells": 4}, "static_dielectric_constant": {"mean": 11.737, "standard_error": 0.423, "cells": 4}, "tauc_gap_ev": {"mean": 1.364, "standard_error": 0.02, "cells": 4}, "mean_coordination": {"mean": 2.36, "standard_error": 0.014, "cells": 6}, "mean_bond_length_angstrom": {"mean": 2.451, "standard_error": 0.003, "cells": 6}, "formation_energy_ev_per_atom": {"mean": -0.044, "standard_error": 0.003, "cells": 6}, "reuss_lower_bound_on_youngs_modulus_gpa": 12.981, "neighbours": {"As": {"Se": {"number": 2.894, "median_distance_angstrom": 2.428}, "Te": {"number": 0.121, "median_distance_angstrom": 2.652}}, "Ge": {"Se": {"number": 3.909, "median_distance_angstrom": 2.384}, "Te": {"number": 0.091, "median_distance_angstrom": 2.611}}, "Se": {"As": {"number": 0.513, "median_distance_angstrom": 2.428}, "Ge": {"number": 0.694, "median_distance_angstrom": 2.384}, "Se": {"number": 0.409, "median_distance_angstrom": 2.364}, "Te": {"number": 0.387, "median_distance_angstrom": 2.575}}, "Te": {"As": {"number": 0.083, "median_distance_angstrom": 2.652}, "Ge": {"number": 0.062, "median_distance_angstrom": 2.611}, "Se": {"number": 1.5, "median_distance_angstrom": 2.575}, "Te": {"number": 0.521, "median_distance_angstrom": 2.776}}}, "spectrum": {"note": "Near and below the gap it includes the defect states that so fast a quench leaves.", "photon_energy_ev": [0.4, 0.9, 1.4, 1.9, 2.4, 2.9, 3.4, 3.9, 4.4], "epsilon_2": [0.0, 0.066, 0.526, 2.543, 5.667, 7.854, 8.836, 8.659, 7.95]}, "notes_on_the_results": {"remarks": ["HSE06's highest filled and lowest empty levels at Γ, which may be a defect's, lie 1.08, 1.34, 0.87, 1.44 eV apart in the cells. It puts the six levels on each side of the gap 0.50 eV further apart, on average, than r²SCAN does.", "The cells' own indices are 2.907, 2.853, 2.886, 2.877, and those cells' mean density is 4.575 g/cm³."]}, "run_times": ["melt and quench on a learned NEP in LAMMPS, and an anneal on PET-MAD-S 1.6, 6 runs (98 to 102 atoms): 1,117 to 1,176 s each on 4 vCPUs (AMD EPYC).", "r²SCAN+rVV10 relaxation in VASP, 6 runs (98 to 102 atoms): 499 to 1,774 s each on 16 vCPUs (AMD EPYC).", "r²SCAN response to a field in VASP, 4 runs (98 to 102 atoms): 2,394 to 2,899 s each on 16 vCPUs (AMD EPYC).", "r²SCAN+rVV10 force constants in VASP, 4 runs (98 to 102 atoms): 573 to 830 s each on 16 vCPUs (AMD EPYC).", "r²SCAN+rVV10 elastic constants in VASP, 6 runs (98 to 102 atoms): 970 to 3,338 s each on 16 vCPUs (AMD EPYC, Intel Xeon).", "HSE06 levels in VASP, 4 runs (98 to 102 atoms): 164 to 298 s each on 16 vCPUs (AMD EPYC).", "r²SCAN optical spectrum in VASP, 4 runs (98 to 102 atoms): 467 to 1,035 s each on 16 vCPUs (AMD EPYC, Intel Xeon)."]}